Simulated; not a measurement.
{"formula": "Zr2Rh", "space_group": "Cmcm", "property": "plasma frequency and Fermi velocity", "method": {"name": "r²SCAN", "program": "The DFT code and BoltzTraP2 26.3.1", "known_error": "In our tests on 28 metals, its plasma frequencies missed the measured ones by 13% in the median and were mostly too high, most of all in the magnets Fe and FeSn, at 1.7 and 2.6 times the measured."}, "notes": ["BoltzTraP2 interpolated the bands from 770 irreducible k-points. The sums over the Fermi surface are at 300 K, without spin–orbit coupling. The plasma frequency is Drude's, unscreened. All electrons are taken to have one mean free path λ, which isn't calculated. Correlations that make electrons heavier are left out.", "These are the figures of the magnetic order that is given, and can change much with that order."], "caution": "The crystal's structure or ground state is in some doubt; see the notes after the results.", "values": {"plasma_frequency_eV": 4.06, "rms_fermi_velocity_1e5_m_per_s": 3.96, "resistivity_times_mean_free_path_1e-16_ohm_m2": 12.9, "lowest_plasma_frequency_eV": 2.53, "highest_plasma_frequency_eV": 5.08, "resistivity_times_mean_free_path_along_best_axis_1e-16_ohm_m2": 8.48, "resistivity_times_mean_free_path_along_worst_axis_1e-16_ohm_m2": 28.5, "spin_polarisation_of_current_percent": -2}, "structure": {"cell": {"a": 3.439, "b": 14.195, "c": 4.712}, "sites": [["Zr", "4c", 0, 0.0766, 0.25], ["Zr", "4c", 0, 0.7616, 0.25], ["Rh", "4c", 0, 0.4212, 0.25]], "relaxed_in": "r²SCAN", "starting_structure": "a calculated one from the Alexandria database"}, "ground_state": {"method": "r²SCAN", "program": "dft", "energy_above_hull_meV_per_atom": 45, "magnetic_order": "ferromagnetic", "kind_of_order_is_decided_in_this_method": false}, "notes_on_the_results": {"notes": ["The plasma frequency is 5.08 eV along a, 4.15 along c and 2.53 along b, with a root mean square of 4.06.", "The resistivity times λ is 8.48 × 10⁻¹⁶ Ω m² along a, 12.6 along c and 28.5 along b, with a harmonic mean of 12.9.", "The mean plasma frequency is 2.84 eV for the majority spin and 2.90 eV for the minority spin, which add in squares. In these sums the two spins have 0.34 and 0.43 states per eV and atom, with root-mean-square velocities of 4.15 and 3.80 × 10⁵ m/s. With one relaxation time, the current's spin polarisation is 2%, in favour of the minority spin.", "The remaining notes are on the crystal's structure and ground state.", "The crystal lies 45 meV per atom above another structure of this formula, one built by analogy with a form of Ti₂Rh, in space group I4/mmm.", "Another structure of this formula, a measured one (COD 1524522) in space group I4/mcm, lies 38 meV per atom below the crystal.", "The magnetic order is undecided, since the lowest states are too close to rank with confidence. DFT often gives a metal weak moments that the real one lacks, so this one's may not be real."]}, "run_times": {"this_property": ["r²SCAN single point with band energies, 5 runs (6 atoms, 864 k-points, spin-polarised): from 11 s (bands at 770 k-points) to 40 s (bands at 136 k-points) on 16 vCPUs, summing to 2.2 min.", "BoltzTraP2, band interpolation and Boltzmann transport, 3 runs (6 atoms): from 8 s (12 bands, 136 irreducible k-points) to 10 s (14 bands, 770 irreducible k-points) on 4 vCPUs (AMD EPYC), summing to 26 s.", "Together these used 37 vCPU-minutes."]}}